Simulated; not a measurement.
{"film": "amorphous In–Ga–Zn oxide (In:Ga:Zn = 5:1:3)", "defect": "one added H", "method": "Plane-wave PAW DFT in VASP 6.6.1, with the potentials In_d, Ga_d_GW, Zn, O and H, at 450 eV, in a periodic amorphous cell of about 72 metal atoms, made self-consistent at the one k-point (¼, ¼, ¼). Each run begins with a rough one in PBEsol, which in a charged cell gives a BRMIX warning, as it starts from neutral atoms. Every run is a single point at a structure that r²SCAN relaxed in our DFT code, in a cell that a learned potential had quenched. A defect's structure is a minimum from a search about one site. It needn't be the lowest there, nor its charge the stable one. The cell has one defect for about 100 O, and a uniform background cancels any charge. Its O are matched to the perfect film's by the least movement, which also names any vacant site, and a distance from the defect is from the nearest of that site and its H. The O K edge is the absorption of X-rays by one O's 1s electron, in the dipole approximation, as the mean of three polarisations. The cell is made self-consistent, without spin, with a whole 1s electron or half of one taken from that O and from the cell, in the meta-GGA r²SCAN or LAK. With that density held, the empty levels are found at four special k-points. A line's energy is its level, plus the cost in total energy of the whole hole in the same functional, plus one constant for each method, which puts crystalline ZnO's highest peak at 537.6 eV, the median of seven published spectra, which span 1.1 eV. Lines are Gaussians, 1 eV wide at half height, and there are no vibrations or excitations of a second electron. Everything is for 528 to 548 eV. The edge is where the cross-section first reaches 0.25 Mb, the mean energy is weighted by it, and a peak is a maximum that stands out by 3% of the highest. An initial-state shift is the depth of r²SCAN's 1s level with no hole, less the mean in the perfect cell. For that, the levels of the half of the atoms that lie furthest from the defect are aligned with the perfect cell's. The O is the hydroxyl's, or at a vacancy the one within 4 Å whose level the vacancy changes most, up or down. It's compared with the O at the same site of the perfect film. A film's spectrum would be the mean over all its O. The initial-state shifts aren't corrected for the charged defect's periodic images or background. In, Ga and Zn count as bonded to O within 2.65, 2.35 and 2.5 Å, and to H within 2.45, 2.2 and 2.25, and H to O within 1.3.", "film's_making": "The film is modelled by 6 cubic, periodic and stoichiometric cells of 168 atoms, with no surface and no hydrogen of their own. A learned potential cooled each from a melt, at 10 K/ps from 1,900 to 700 K, at no pressure. 2 more of this film's cells were dropped for beginning to crystallise. r²SCAN relaxed the cells to zero pressure, though a cube keeps a shear stress of about 1 GPa, and aged them: it put a vacancy (neutral, and +2) or a proton at each O, or a hydride beside each metal atom, relaxed, undid that and relaxed again, and kept any form that was over 0.04 eV lower with no O–O or metal–metal bond. A wider search can still find lower ones. A sputtered or ALD film isn't made so, and its structure may differ.", "known_errors": "At three sites in r²SCAN with a whole hole, a 3×3×3 mesh in place of the four k-points changed the cross-section by 1% on average, and moved the edge and peaks by at most 0.1 eV, though a faint peak can come or go. No larger cell was tried, and no second code has repeated a spectrum.", "lab_check": "Six measured peaks of crystalline β-Ga₂O₃, In₂O₃ and Mg(OH)₂ were compared with our nearest ones. On the scale that we had fixed beforehand, from the highest peaks of ZnO and MgO, r²SCAN's with a whole hole were 1.0 eV off on average, or 30% of the peaks' spacing, which misses our bar of 15%. That matched different peaks of MgO, so after seeing the spectra we set the scale here on ZnO alone. On it the miss is 0.5 eV (15%) with a whole hole in either functional, which is no fresh test. Half a hole does as well on the oxides, but gives no separate first peak in the hydroxide. The heights weren't checked, and we found no measured spectrum of a film like these or of a defect.", "series": "O K edges: added H atoms in amorphous In–Ga–Zn oxide (In:Ga:Zn = 5:1:3)", "cell": {"name": "cell 6, site 78", "atoms_with_no_defect": "In40 Ga8 Zn24 O96", "side_Å": 12.89, "film's_density_g/cm³": 6.31}, "charge": "+1", "hydrogen_is": "a hydroxyl", "atoms_within_4_Å_of_the_defect_or_described_below,_by_their_numbers_in_this_cell,_xyz_in_Å": "H 168: 0.00 0.00 0.00; O 166: -0.46 0.50 -0.73; O 108: 0.85 -1.33 0.70; Zn 70: 1.12 0.49 -2.00; Zn 56: -1.57 -1.11 -1.44; O 78: -0.87 0.19 2.40; Zn 61: -0.84 2.41 -0.22; In 18: -0.86 -2.05 1.62; O 82: -2.43 -1.34 0.34; O 84: 0.74 2.64 0.83; Zn 71: 2.00 -0.77 2.06; O 72: -0.32 -2.58 -1.52; Zn 67: 0.31 1.68 2.52; In 11: -2.72 0.59 1.31; In 28: 1.62 -2.71 -0.80; O 75: 2.17 -1.11 -2.17; O 90: 2.57 1.76 -1.43; O 101: 0.21 1.95 -3.05; Ga 47: 2.47 2.66 0.23; O 151: -2.13 2.64 1.35; O 167: 2.04 0.96 3.13; O 121: -2.19 -0.86 -3.22", "O": "atom 166", "is": "a hydroxyl's O", "neighbours_(and_how_many_O_each_metal_has)": "Zn at 2.02 Å (4 O), Zn at 2.03 Å (4 O), Zn at 2.08 Å (4 O); H at 0.997 Å", "from_the_defect_Å": 1.0, "in_the_perfect_film": "Zn at 1.90 Å (4 O), Zn at 1.94 Å (4 O), Zn at 1.95 Å (4 O), In at 2.64 Å (6 O)", "moved_from_there_Å": 0.28, "initial-state_shift_in_r²SCAN_eV": 1.02, "of_which_the_change_from_the_perfect_film_eV": 1.58, "absorption_in_the_perfect_film": {"cross-section_in_Mb_at_every_0.5_eV_from_528_eV": {"r²SCAN, whole hole": "0.00 0.00 0.00 0.00 0.01 0.04 0.09 0.17 0.31 0.53 0.85 1.12 1.03 0.85 0.71 0.70 0.78 0.86 0.82 0.66 0.54 0.52 0.53 0.49 0.43 0.41 0.43 0.45 0.44 0.43 0.40 0.36 0.35 0.35 0.37 0.42 0.42 0.40 0.40 0.40 0.40", "r²SCAN, half a hole": "0.00 0.00 0.00 0.02 0.05 0.08 0.12 0.19 0.30 0.48 0.79 0.99 0.96 0.85 0.87 0.99 1.03 1.05 0.95 0.78 0.71 0.71 0.67 0.58 0.53 0.54 0.56 0.55 0.54 0.50 0.45 0.42 0.40 0.40 0.47 0.49 0.46 0.46 0.45 0.44 0.46", "LAK, whole hole": "0.00 0.00 0.00 0.00 0.02 0.05 0.10 0.19 0.34 0.57 0.90 1.12 1.00 0.81 0.67 0.66 0.73 0.82 0.78 0.63 0.52 0.51 0.52 0.48 0.42 0.39 0.41 0.43 0.42 0.41 0.38 0.34 0.34 0.34 0.36 0.41 0.41 0.38 0.39 0.39 0.39"}, "peaks_in_eV_(and_Mb)": {"r²SCAN, whole hole": "533.6 (1.13), 536.6 (0.87), 541.4 (0.45)", "r²SCAN, half a hole": "533.6 (1.00), 536.4 (1.05), 545.3 (0.49)", "LAK, whole hole": "533.5 (1.12), 536.6 (0.83), 541.4 (0.43), 545.7 (0.42)"}, "edge_eV": {"r²SCAN, whole hole": 531.83, "r²SCAN, half a hole": 531.8, "LAK, whole hole": 531.75}, "mean_energy_eV": {"r²SCAN, whole hole": 538.5, "r²SCAN, half a hole": 538.67, "LAK, whole hole": 538.42}}, "absorption_with_the_defect": {"cross-section_in_Mb_at_every_0.5_eV_from_528_eV": {"r²SCAN, whole hole": "0.00 0.00 0.00 0.00 0.00 0.00 0.00 0.00 0.01 0.03 0.07 0.14 0.26 0.47 0.76 1.02 1.02 0.91 0.94 1.20 1.54 1.63 1.32 0.89 0.70 0.69 0.62 0.51 0.44 0.42 0.42 0.42 0.40 0.38 0.38 0.35 0.30 0.29 0.32 0.38 0.42", "r²SCAN, half a hole": "0.00 0.00 0.00 0.00 0.00 0.00 0.00 0.01 0.03 0.05 0.09 0.15 0.25 0.40 0.63 0.82 0.86 0.80 0.74 0.84 1.13 1.43 1.39 1.18 1.16 1.24 1.04 0.80 0.69 0.67 0.65 0.59 0.54 0.52 0.48 0.41 0.37 0.37 0.42 0.47 0.49", "LAK, whole hole": "0.00 0.00 0.00 0.00 0.00 0.00 0.00 0.00 0.01 0.02 0.06 0.13 0.25 0.47 0.76 1.02 1.04 0.91 0.92 1.16 1.50 1.61 1.31 0.87 0.65 0.63 0.61 0.51 0.44 0.41 0.41 0.41 0.39 0.38 0.37 0.35 0.30 0.29 0.31 0.37 0.41"}, "peaks_in_eV_(and_Mb)": {"r²SCAN, whole hole": "535.7 (1.05), 538.3 (1.65)", "r²SCAN, half a hole": "535.9 (0.86), 538.7 (1.45), 540.4 (1.24)", "LAK, whole hole": "535.7 (1.07), 538.4 (1.62)"}, "edge_eV": {"r²SCAN, whole hole": 533.97, "r²SCAN, half a hole": 534.01, "LAK, whole hole": 533.99}, "mean_energy_eV": {"r²SCAN, whole hole": 539.47, "r²SCAN, half a hole": 540.12, "LAK, whole hole": 539.45}}, "change_from_the_perfect_film_eV": {"edge": {"r²SCAN, whole hole": 2.15, "r²SCAN, half a hole": 2.21, "LAK, whole hole": 2.25}, "mean energy": {"r²SCAN, whole hole": 0.97, "r²SCAN, half a hole": 1.45, "LAK, whole hole": 1.03}}, "run_times": ["r²SCAN ground state, with core levels and field gradients, in VASP, 2 runs (168 to 169 atoms): 561 to 766 s each on 16 vCPUs (AMD EPYC, Intel Xeon).", "r²SCAN single point with a core hole, and its absorption at that density, in VASP, 2 runs (168 to 169 atoms): 2,259 to 4,903 s each on 16 vCPUs (AMD EPYC, Intel Xeon).", "r²SCAN single point with half a core hole, and its absorption at that density, in VASP, 2 runs (168 to 169 atoms): 2,881 to 3,224 s each on 16 vCPUs (AMD EPYC, Intel Xeon).", "LAK single point with a core hole, and its absorption at that density, in VASP, 2 runs (168 to 169 atoms): 2,487 to 3,493 s each on 16 vCPUs (AMD EPYC).", "LAK ground state, with core levels and field gradients, in VASP, 2 runs (168 to 169 atoms): 770 to 1,006 s each on 16 vCPUs (AMD EPYC)."]}